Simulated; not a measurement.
{"reaction": "[WO₃F(OH)]²⁻ + H₂O + e⁻ ⇌ [WO₂F(OH)₃]³⁻", "what": "Reduction of W(VI) with 1 × fluoride, at a net charge of −2, to W(V), with no proton", "ligand": {"name": "fluoride", "as_a_neutral_molecule": "HF", "SMILES_without_its_movable_protons,_and_with_its_donors_numbered": "[F-:1]"}, "about": "An equilibrium in water at 25 °C and infinite dilution, of the sort that decides what wet etches, cleans and polishes dissolve and keep in solution. A complex here has one central atom, and is given in its lowest form found, with whatever number of bound waters that has. Ions and ligands are crossed to fill series, so many of these species would really precipitate, polymerise or react further, or form too slowly to be seen, and none of that is considered.", "series": ["Reduction of M(VI) with 1 × fluoride, at a net charge of −2, to M(V), with no proton", "Reduction of W(VI) with 1 × L, at a net charge of −2, to W(V), with no proton", "Reduction of W(VI) with n × fluoride, at a net charge of −2, to W(V), with no proton", "Reduction of W(VI) with 1 × fluoride, at a net charge of q, to W(V), with no proton"], "method": {"solvent": "There are two models of the water, both inside a continuum. The fuller one gives each solute 12 explicit outer waters, beyond any that are bound to its centre. The other has no outer waters. The continuum has no hydrogen bonds, and hydrates small or highly charged ions too weakly, so without outer waters a reaction that neutralises charge is often too favourable by many powers of ten.", "structures": "The learned potential OrbMol-v2, with a cheap continuum and corrections from DFT, searched the number of bound waters, the donors, the protons' places, the shape and the conformation. The lowest forms were then relaxed in B3LYP-D4 by PySCF, in C-PCM water with SMD's radii, with def2-SVP on H to F, def2-TZVP on heavier atoms (less the main groups' f functions), and diffuse functions on N, chalcogens and halogens. They were ranked by their free energy in ωB97M-V, the main method, less 8 kJ/mol for each bound water, which is our estimate of its gain from outer waters. The lowest was given outer waters, as were any close second and any likely form with one or two more bound waters, which may last only among outer ones. The lowest of those was then taken, by that method and the potential's vibrations, or by DFT's own where those were in doubt. It's used in every method. The model with no outer waters uses the form from which that cluster was begun, which needn't be its own lowest. Except under its clusters, a species is described below as it is with no outer waters.", "outer_waters": "The learned potential searched about 250 arrangements of the outer waters on that form, and B3LYP-D4 relaxed the whole of the likeliest cluster in which the solute keeps its protons and ligands. Its vibrations are from one-sided differences of DFT's forces, less the potential's estimate of their anharmonic error. A solute X has the chemical potential of X(H₂O)₁₂, less that of (H₂O)₁₂ at a twelfth of the liquid's concentration. One minimum so stands for the liquid's many arrangements. Bound waters may come off as it relaxes, which leaves more than 12 outer ones, and those further ones are subtracted at water's own chemical potential. The solute's conformation isn't searched again among the waters, so it may keep an inner hydrogen bond that they would really open. A free ligand, or an ion with only water's ligands, usually has the mean of two or three independent searches. Any CCSD(T) value with outer waters is ωB97M-V's, plus what CCSD(T) changes in the reaction without them, in which each proton is for this counted as H₃O⁺ less H₂O. There is none if a species has another form among the waters.", "free_energies": "All methods share the terms for nuclear motion: a rigid rotor with B3LYP-D4's unscaled harmonic vibrations, from differences of its forces, with Grimme's free-rotor entropy for modes under about 100 cm⁻¹. Small imaginary wavenumbers, which waters' nearly free turns often give, count as real. The terms include the spin's multiplicity and the symmetry number, which for a complex and its clusters is that of its donors on the nearest ideal polyhedron, halved if it's chiral and its ligand isn't. A linear complex has the whole molecule's, if that is larger. Other forms, conformers and orbital degeneracy aren't counted. Solutes are at 1 mol/L, and water is the pure liquid.", "stand_ins": "So it searched again, with a closed-shell element standing in for the centre, for the forms and outer waters of [WO₃F(OH)]²⁻, and for the forms and outer waters of [WO₂F(OH)₃]³⁻. DFT relaxed both results with the real element, and the second was taken if it was clearly lower or a new form.", "energies": "Final energies are single points by PySCF, in the def2-TZVPD basis with density fitting, in SMD's continuum of water at 25 °C, with SMD18's radii for Br and I and at least 2 Å for each metal. Elements past Kr have def2's scalar-relativistic core potentials, and there is no other relativity, no spin–orbit coupling and no counterpoise correction. The second continuum is C-PCM, with 1.2 times the van der Waals radii (1.32 Å for H, and at least 2.4 Å for metals) and no surface tensions. The values in a vacuum are on the same structures. There most ions with two or more negative charges don't bind their last electrons, which only the basis holds in. Open shells are unrestricted. Several fillings of the centre's open shell were tried where its levels lie close.", "water": "With outer waters, a water molecule's chemical potential is the step from (H₂O)₁₂ to (H₂O)₁₃, by the means of about 16 searches of each. Without them, it's that of one molecule in the continuum, at 55.34 mol/L.", "protons": "With outer waters, the proton's chemical potential is calculated, as the step from (H₂O)₁₂ to H⁺(H₂O)₁₂. Without them it isn't calculated: its hydration free energy is −1112.5 kJ/mol, which Tissandier and colleagues derived from measurements (as given by Kelly, Cramer and Truhlar, J. Phys. Chem. B 111, 408).", "electrons": "The electron is at the standard hydrogen electrode, with H₂ gas at 1 bar calculated in the same method.", "properties": "Charges, spins and Wiberg's bond orders are of ωB97M-V's orbitals in SMD, in intrinsic atomic orbitals that are built on the free atoms' Hartree–Fock orbitals. The frontier levels are that calculation's too, where the lowest empty one is often a diffuse state, and the dipole is about the centre of mass.", "tests": "Of 464 species that were searched again with twice the starts, 13 came out over 14 kJ/mol lower with outer waters, which is 2.5 powers of ten in a constant, and 13 as much higher. The largest fall was 25 kJ/mol. Of 925 searches of outer waters on ions that had several, 1 ended over 25 kJ/mol above their middle one, or the lower of two. Such a stray is left out, but wouldn't be noticed in a complex with a ligand, which nearly always has only one. In 189 reactions with no outer waters, ωB97M-V/def2-QZVPPD was 2.9 kJ/mol from the main method on average (4.2% of their free energies' mean size). In 189 reactions with no outer waters, ωB97M-V by Psi4 was 0.9 kJ/mol from the main method on average (1.3% of their free energies' mean size).", "runs": "The runs below include those on rival forms, whose warnings needn't apply to the forms that are used."}, "results": [{"model": "with 12 outer waters", "equation": "[WO₃F(OH)]²⁻ + H₂O + e⁻ ⇌ [WO₂F(OH)₃]³⁻", "known_error": "Against 76 potentials that were measured, or follow from measured constants, ωB97M-V's values with 12 outer waters were 0.20 V off on average (34% of their mean size), with a mean error of +0.12. The other methods' average misses were: PBE0-D3(BJ) 0.19, r²SCAN-D4 0.31, CCSD(T) 0.08 (on 12). Between like-charged cases that differ only in the ion or the ligand, the 104 changes were off by 35% of their measured mean size, and 96% of the 83 of 0.2 V or more had the right sign. Within one oxidation state, the 46 changes were off by 14% of their measured mean size, and 100% of the 35 of 0.2 V or more had the right sign. The check of ωB97M-V, whose marks were 0.3 V, 50% and 85%, was passed. Too few have this case's charges or this ion or this ligand to give an error for those.", "scatter": "Independent searches of one solute's outer waters scatter by about 6 kJ/mol, which here is a standard deviation of about 0.08 in the value.", "standard potential against the hydrogen electrode, in V": {"ωB97M-V": -1.54, "PBE0-D3(BJ)": -1.63, "r²SCAN-D4": -1.79}, "agreement": "The 3 methods agree in sign, and span 0.25, or 16% of ωB97M-V's value. They share the structures and the model of the water, whose errors aren't in that spread."}, {"model": "with no outer waters", "equation": "[WO₃F(OH)]²⁻ + H₂O + e⁻ ⇌ [WO₂F(OH)₃]³⁻", "known_error": "Against 76 potentials that were measured, or follow from measured constants, ωB97M-V's values with no outer waters were 0.47 V off on average (83% of their mean size), with a mean error of +0.43. The other methods' average misses were: PBE0-D3(BJ) 0.36, r²SCAN-D4 0.27, LC-ωPBE-D3(BJ) 0.44, CCSD(T) 0.29 (on 12). Between like-charged cases that differ only in the ion or the ligand, the 104 changes were off by 29% of their measured mean size, and 99% of the 83 of 0.2 V or more had the right sign. Within one oxidation state, the 46 changes were off by 18% of their measured mean size, and 100% of the 35 of 0.2 V or more had the right sign. The check of ωB97M-V, whose marks were 0.3 V, 50% and 85%, was missed. Too few have this case's charges or this ion or this ligand to give an error for those.", "standard potential against the hydrogen electrode, in V": {"ωB97M-V": -2.19, "PBE0-D3(BJ)": -2.56, "r²SCAN-D4": -2.68, "LC-ωPBE-D3(BJ)": -2.34}, "agreement": "The 4 methods agree in sign, and span 0.49, or 22% of ωB97M-V's value. They share the structures and the model of the water, whose errors aren't in that spread.", "in_another_continuum": {"ωB97M-V in C-PCM": -2.64}}], "free_energy's_parts_kJ_per_mol, with H₂ as the reductant": {"ωB97M-V energy in a vacuum": 2342.5, "ωB97M-V SMD solvation": -1020.4, "the protons' cited hydration": -1112.5, "B3LYP-D4 nuclear motion, with spin and symmetry": 2.2, "total with no outer waters": 211.7, "ωB97M-V change to the model with outer waters": -62.9, "total with 12 outer waters": 148.8}, "species": [{"species": "[WO₃F(OH)]²⁻", "spin": "singlet", "coordination_number": 5, "shape": "distorted trigonal bipyramidal", "opposite_each_other": ["F and O"], "bonds_to_the_centre": [{"donor": "F", "B3LYP-D4_lengths_Å": [2.105], "ωB97M-V_bond_orders": [0.35]}, {"donor": "O", "B3LYP-D4_lengths_Å": [1.779, 1.78, 1.781], "ωB97M-V_bond_orders": [1.4, 1.4, 1.43]}, {"donor": "OH", "B3LYP-D4_lengths_Å": [2.006], "ωB97M-V_bond_orders": [0.63]}], "ωB97M-V_charges_e": {"W": 2.05, "F": -0.73, "O, on average": -0.92, "OH": -0.55}, "most_positive_proton": {"on": "O", "ωB97M-V_charge_e": 0.384, "B3LYP-D4_bond_length_Å": 0.97}, "ωB97M-V_levels_eV": {"highest filled": -9.617, "lowest empty": 1.055}, "ωB97M-V_dipole_D": 3.04, "ωB97M-V_SMD_solvation_energy_kJ_per_mol": -912.7, "B3LYP-D4_zero_point_energy_kJ_per_mol": 61.4, "symmetry_number": 1, "searched": {"relaxations by the learned potential": 528, "constitutions ranked by DFT": 17, "forms that DFT began to relax": 16}, "other_forms": [{"form": "[WO₂F(OH)₃]²⁻", "spin": "singlet", "shape": "octahedral", "donors": {"F": 1, "OH": 3, "O": 2}, "free_energy_above_it_with_no_outer_waters_kJ_per_mol": {"ωB97M-V": 13.7, "PBE0-D3(BJ)": 21.6, "r²SCAN-D4": 14.2, "LC-ωPBE-D3(BJ)": 15.3}}, {"form": "[WO₃F(OH)(H₂O)]²⁻", "spin": "singlet", "shape": "octahedral", "donors": {"F": 1, "O": 3, "OH": 1, "H₂O": 1}, "free_energy_above_it_with_no_outer_waters_kJ_per_mol": {"ωB97M-V": 20.1, "PBE0-D3(BJ)": 25.1, "r²SCAN-D4": 18.2, "LC-ωPBE-D3(BJ)": 23.6}}], "B3LYP-D4_harmonic_wavenumbers_cm⁻¹": "100 199 245 264 290 343 351 394 445 546 785 797 820 913 3778", "B3LYP-D4_atoms_Å": "W 0.000 0.000 0.000; F 0.430 -1.983 -0.562; O 1.588 0.052 0.799; O -1.525 -1.090 0.714; O -0.807 1.431 0.689; O 0.139 0.448 -1.717; H -1.376 -2.021 0.486", "forms_compared_with_outer_waters": {"about": "Each is from its own search, and as DFT left it. Their free energies are by ωB97M-V and the learned potential's vibrations, and are unsure by about 10 kJ/mol. ", "forms": [{"form": "[WO₃F(OH)]²⁻", "spin": "singlet", "shape": "trigonal bipyramidal", "donors": {"F": 1, "O": 3, "OH": 1}, "free_energy_kJ_per_mol": 0}, {"form": "[WO₂F(OH)₃]²⁻", "spin": "singlet", "shape": "octahedral", "donors": {"F": 1, "OH": 3, "O": 2}, "free_energy_kJ_per_mol": 3}]}, "its_clusters_with_outer_waters": [{"hydrogen_bonds_given_to_the_outer_waters": 1, "hydrogen_bonds_taken_from_them": 9, "ωB97M-V_charge_on_them_e": -0.5, "B3LYP-D4_bonds_to_the_centre_Å": {"F": [2.2], "O": [1.77, 1.771, 1.781], "OH": [1.983]}, "ωB97M-V_chemical_potential_less_that_with_no_outer_waters_kJ_per_mol": -20.9}], "the_first_cluster's_B3LYP-D4_atoms_Å": "W 0.000 0.000 0.000; F 0.381 -1.768 -1.253; O 1.224 -0.685 1.081; O -1.792 -0.823 -0.210; O -0.685 1.315 0.987; O 0.752 0.898 -1.327; H -1.835 -1.757 -0.529; O -3.968 -0.474 1.411; H -4.533 0.161 0.946; H -3.189 -0.597 0.814; O -2.647 2.835 -0.211; H -1.947 2.328 0.267; H -3.003 2.179 -0.849; O -0.443 -1.363 -3.848; H -0.105 -1.529 -2.941; H -0.626 -0.394 -3.848; O 3.796 -0.796 0.095; H 3.607 -1.310 -0.723; H 2.911 -0.747 0.529; O -2.828 -2.645 -3.596; H -3.498 -1.970 -3.409; H -1.993 -2.132 -3.762; O 4.235 1.809 -0.667; H 4.101 0.866 -0.396; H 5.173 1.980 -0.501; O 2.865 -2.175 -2.142; H 1.934 -2.077 -1.830; H 3.034 -3.129 -2.132; O -0.972 1.351 -3.491; H -0.342 1.321 -2.736; H -1.844 1.202 -3.064; O -3.247 0.726 -1.963; H -2.793 0.081 -1.368; H -4.091 0.318 -2.208; O -1.767 -3.442 -1.144; H -0.841 -3.159 -1.280; H -2.203 -3.261 -2.010; O -1.133 4.603 -1.680; H -1.731 5.314 -1.953; H -1.704 3.981 -1.163; O -2.305 0.937 3.210; H -1.642 1.118 2.506; H -2.995 0.445 2.716"}, {"species": "[WO₂F(OH)₃]³⁻", "spin": "doublet", "spins_tried": ["doublet"], "ωB97M-V_⟨S²⟩": 0.753, "coordination_number": 6, "shape": "distorted octahedral", "opposite_each_other": ["F and O", "O and OH", "OH and OH"], "bonds_to_the_centre": [{"donor": "F", "B3LYP-D4_lengths_Å": [2.135], "ωB97M-V_bond_orders": [0.34]}, {"donor": "O", "B3LYP-D4_lengths_Å": [1.794, 1.852], "ωB97M-V_bond_orders": [1.43, 1.23]}, {"donor": "OH", "B3LYP-D4_lengths_Å": [2.082, 2.082, 2.172], "ωB97M-V_bond_orders": [0.53, 0.53, 0.41]}], "ωB97M-V_charges_e": {"W": 1.82, "F": -0.75, "O, on average": -1.04, "OH, on average": -0.67}, "ωB97M-V_spin_on_the_centre": 0.85, "most_positive_proton": {"on": "O", "ωB97M-V_charge_e": 0.36, "B3LYP-D4_bond_length_Å": 0.968}, "ωB97M-V_levels_eV": {"highest filled": -5.466, "lowest empty": 1.108}, "ωB97M-V_dipole_D": 5.46, "ωB97M-V_SMD_solvation_energy_kJ_per_mol": -1963.9, "B3LYP-D4_zero_point_energy_kJ_per_mol": 116.2, "symmetry_number": 1, "searched": {"relaxations by the learned potential": 264, "constitutions ranked by DFT": 8, "forms that DFT began to relax": 14}, "B3LYP-D4_harmonic_wavenumbers_cm⁻¹": "137 140 186 189 210 230 243 273 282 299 302 333 335 392 418 466 625 672 739 769 820 3781 3784 3811", "B3LYP-D4_atoms_Å": "W 0.000 0.000 0.000; F 2.023 0.442 0.522; O -1.542 -0.871 -0.289; O 0.732 -0.337 -1.920; O -0.450 0.460 1.980; O 0.840 -1.897 0.642; O -0.201 1.791 -0.428; H 1.305 -1.118 -1.925; H -0.046 -0.189 2.575; H 1.757 -1.705 0.882", "its_clusters_with_outer_waters": [{"hydrogen_bonds_given_to_the_outer_waters": 2, "hydrogen_bonds_taken_from_them": 10, "ωB97M-V_charge_on_them_e": -0.93, "B3LYP-D4_bonds_to_the_centre_Å": {"F": [2.163], "O": [1.781, 1.878], "OH": [2.045, 2.058, 2.15]}, "ωB97M-V_chemical_potential_less_that_with_no_outer_waters_kJ_per_mol": -81.9}], "the_first_cluster's_B3LYP-D4_atoms_Å": "W 0.000 0.000 0.000; F 1.912 0.820 0.595; O -1.524 -0.901 -0.194; O 1.109 -1.146 -1.281; O -0.731 1.346 1.375; O 0.584 -1.261 1.640; O -0.031 1.358 -1.298; H 1.522 -1.905 -0.833; H -0.587 1.050 2.286; H 1.117 -0.801 2.308; O -2.215 2.735 -1.622; H -2.596 2.793 -0.717; H -1.339 2.239 -1.477; O 2.450 0.670 3.162; H 3.317 0.250 3.259; H 2.333 0.788 2.187; O -3.058 2.539 1.041; H -3.731 1.844 1.011; H -2.192 2.056 1.212; O 2.597 -0.161 -3.272; H 1.991 0.541 -3.601; H 2.055 -0.592 -2.551; O -1.646 5.147 -2.747; H -2.454 5.676 -2.680; H -1.877 4.281 -2.319; O -3.462 -1.056 1.668; H -3.480 -0.203 2.127; H -2.781 -0.944 0.954; O 1.724 -3.377 0.618; H 1.355 -2.561 1.090; H 2.569 -3.569 1.050; O -3.317 0.148 -2.055; H -2.703 -0.289 -1.421; H -3.034 1.087 -2.016; O -1.379 -2.550 2.912; H -2.192 -2.107 2.589; H -0.642 -2.036 2.469; O 3.860 1.279 -1.205; H 3.509 0.805 -1.993; H 3.162 1.134 -0.527; O -0.597 -4.786 1.407; H -0.973 -4.055 1.950; H 0.254 -4.412 1.093; O 0.697 1.820 -3.733; H -0.039 1.533 -4.293; H 0.397 1.620 -2.778"}], "run_times": ["a search by a learned potential (OrbMol-v2, with a cheap continuum), with single points by B3LYP-D4 in C-PCM water in PySCF, 2 runs (3 to 13 atoms): 18 to 91 s each on 8 vCPUs (AMD EPYC).", "relaxation of the likeliest forms by B3LYP-D4 in C-PCM water, in PySCF, 5 runs (3 to 10 atoms): 17 to 174 s each on 4 vCPUs (AMD EPYC).", "a search by a learned potential (OrbMol-v2, with a cheap continuum), with single points and forces by B3LYP-D4 in C-PCM water in PySCF, 2 runs (13 atoms): 115 to 207 s each on 8 vCPUs (AMD EPYC).", "a search by a learned potential (OrbMol-v2, with a cheap continuum and a closed-shell stand-in for the centre), with single points by B3LYP-D4 in C-PCM water in PySCF (13 atoms): 69 s on 8 vCPUs (Intel Xeon).", "a search by a learned potential (OrbMol-v2, with a cheap continuum and a closed-shell stand-in for the centre), with single points and forces by B3LYP-D4 in C-PCM water in PySCF, 2 runs (13 atoms): 145 to 171 s each on 8 vCPUs (AMD EPYC).", "vibrations by B3LYP-D4 in C-PCM water, in PySCF, 5 runs (2 to 10 atoms): 5 to 254 s each on 4 vCPUs (AMD EPYC, Intel Xeon).", "def2-TZVPD single points in PySCF, in four functionals in SMD water, and in ωB97M-V also in C-PCM and a vacuum, 10 runs (2 to 10 atoms): 5 to 1,008 s each on 4 vCPUs (AMD EPYC, Intel Xeon).", "a search for forms with more bound waters by a learned potential (OrbMol-v2, with a cheap continuum), with single points by B3LYP-D4 in C-PCM water in PySCF (13 atoms): 35 s on 8 vCPUs (AMD EPYC).", "a search of outer waters by a learned potential (OrbMol-v2, with a cheap continuum), 3 runs (43 to 46 atoms): 456 to 1,045 s each on 32 vCPUs (AMD EPYC, Intel Xeon).", "relaxation with outer waters by B3LYP-D4 in C-PCM water, in PySCF, 6 runs (43 to 46 atoms): 707 to 3,531 s each on 16 vCPUs (AMD EPYC, Intel Xeon).", "a search of outer waters by a learned potential (OrbMol-v2, with a cheap continuum), with a closed-shell stand-in for the centre, 3 runs (43 to 46 atoms): 658 to 828 s each on 32 vCPUs (Intel Xeon).", "def2-TZVPD single points in PySCF, in three functionals in SMD water, 3 runs (43 to 46 atoms): 584 to 1,454 s each on 16 vCPUs (AMD EPYC, Intel Xeon).", "vibrations with outer waters by B3LYP-D4 in C-PCM water, in PySCF, 3 runs (43 to 46 atoms): 1,827 to 2,150 s each on 32 vCPUs (AMD EPYC, Intel Xeon).", "relaxation of the likeliest forms by B3LYP-D4 in C-PCM water, in PySCF, 2 runs (10 to 13 atoms): 441 to 680 s each on 8 vCPUs (AMD EPYC).", "vibrations by B3LYP-D4 in C-PCM water, in PySCF (10 atoms): 137 s on 16 vCPUs (AMD EPYC).", "relaxation by B3LYP-D4 in C-PCM water, in PySCF (2 atoms): 17 s on 4 vCPUs (AMD EPYC)."]}